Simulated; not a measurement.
{"formula": "Tl2CaCeSe4", "space_group": "P2/m", "property": "refractive index and optical absorption", "method": {"name": "r²SCAN+rVV10 by independent particles, moved to HSE06's gap, without excitons, local fields, phonons or spin–orbit coupling", "program": "dft", "known_error": "In our tests on 54 crystals with direct gaps over 1.2 eV, it missed the refractive index measured below the gap by 3% on average, while Abbe numbers were about a quarter too high, and absorption near the edge was often only half the measured."}, "notes": ["The onsets share the error of HSE06's gap. In our three tests on gaps that end in an empty f level, HSE06 without spin–orbit coupling lay 0 to 1.1 eV above the measured optical gap.", "Coordinates of k are in the reciprocal axes of the conventional cell.", "The remaining notes are on the crystal's structure and ground state.", "r²SCAN leaves the 4f electron of trivalent Ce at the Fermi level, which can make an insulator a metal. A partly filled 4f shell has several states in r²SCAN, and a calculation can end in one that is up to 0.1 eV per atom above the lowest.", "The ground state's two gaps alone don't show whether spin–orbit coupling has inverted the bands.", "With spin–orbit coupling a gap in r²SCAN+rVV10 is usually too narrow, unless the bands are inverted, so it needn't be nearer the real one than the gap without."], "caution": "Some of these results are doubtful; see the notes after them.", "values": {"refractive_index_at_long_wavelengths": 2.77, "electronic_permittivity": 7.69, "refractive_index_at_589_nm": 3.38, "refractive_index_at_589_nm_by_polarisation": {"at 40° from a": 3.11, "along b": 3.32, "at 22° from c": 3.67}, "birefringence_at_long_wavelengths": 0.2, "birefringence_at_589_nm": 0.564, "abbe_number": null, "onset_of_direct_absorption_at_1_per_μm_eV": 1.69, "onset_above_band_gap_eV": 0.86, "onset_of_direct_absorption_at_10_per_μm_eV": 2.16, "direct_absorption_at_589_nm_per_μm": 7.9, "efficiency_of_an_ideal_solar_cell_0.5_μm_thick_by_direct_absorption_percent": 11.9}, "structure": {"cell": {"a": 7.247, "b": 4.258, "c": 7.977, "beta": 107.78}, "sites": [["Tl", "1a", 0, 0, 0], ["Tl", "1e", 0.5, 0.5, 0], ["Ca", "1f", 0, 0.5, 0.5], ["Ce", "1g", 0.5, 0, 0.5], ["Se", "2m", 0.2486, 0, 0.7086], ["Se", "2n", 0.2722, 0.5, 0.2908]], "relaxed_in": "r²SCAN+rVV10", "starting_structure": "a calculated one from the Alexandria database"}, "ground_state": {"method": "r²SCAN+rVV10", "program": "dft", "energy_above_hull_meV_per_atom": 23, "magnetic_order": "none"}, "notes_on_the_results": {"notes": ["Every transition is moved up by 0.91 eV, which makes the least direct gap 1.25 eV, as in HSE06. The band gap in HSE06 is 0.83 eV, and without phonons nothing is absorbed between the two.", "The transition across r²SCAN+rVV10's least direct gap, at the zone-boundary point k = (0, 0, 0.5), is forbidden or nearly so: its Kane energy 2|p|²/m is under 0.01 eV. No transition at that point up to 3.0 eV higher has a mean Kane energy of 1 eV.", "Direct absorption that is under 1 per μm, but can still matter in a thick piece, begins at the least direct gap of 1.25 eV.", "Some polarisation reaches 1 per μm at 1.64 eV, and at 1.76 eV all of them do, a spread of 0.13 eV. The first polarisation lies at 15° from a and the last along b, 90° apart.", "Up to 8 eV, the mean ε₂, smoothed by 0.1 eV, has peaks of 6.4 at 2.9 eV and 12 at 5.3 eV.", "Light of 589 nm lies above the direct gap, so the index there is the real part of a complex one, which we haven't tested and which can change fast with the wavelength. The mean index rises by 0.0461 from 656 to 486 nm, for an Abbe number of 51.5, which doesn't count, since the crystal absorbs at or near those wavelengths.", "Sunlight (AM1.5G) offers 52.7 mA/cm² above the band gap of 0.83 eV, of which a film 500 nm thick on a mirror, with no reflection at its front, absorbs 24.6 by direct transitions. With only the radiative loss of a perfect absorber with that gap, a film's efficiency would be 11.9%. With so indirect a gap a real film also absorbs with a phonon's help, as silicon does, and could be far more efficient. That is as uncertain as the absorption near the edge.", "The shift exceeds the gap that it corrects, so the strength of the absorption near the edge is uncertain. If p, d or f levels of Tl form a band edge, spin–orbit coupling mixes them, which can brighten a weak or forbidden transition, though not one that parity forbids, and can shrink the spread between polarisations. r²SCAN+rVV10 misplaces the f levels of Ce, so the transitions from or to them are unreliable.", "Spin–orbit coupling, which is left out, narrows the least direct gap by 0.08 eV, and may move the onsets by as much.", "The remaining notes are on the crystal's structure and ground state.", "In r²SCAN+rVV10, a gap as narrow as this crystal's is often half the real one, or less.", "Its Ce comes out tetravalent, with no moment, which is doubtful in a compound without N, O, F or Cl: in our tests Ce was trivalent in all 30 such compounds that had a gap and a measured structure, though most of their formulas ask for that. So the real crystal, if it exists, may have moments on Ce, and then a narrower gap or none, whatever the method's usual error."]}, "run_times": {"this_property": ["HSE06 single point with band energies (8 atoms, 72 k-points, bands at 6 k-points): 3.7 min on 16 vCPUs (Intel Xeon).", "HSE06 single point (8 atoms, 72 k-points): 1.8 min on 16 vCPUs (Intel Xeon).", "r²SCAN+rVV10 single point with independent-particle optics (8 atoms, 140 k-points, 70-point k-mesh for the optics, 115 bands, k·p interpolation between the k-points): 2.4 min on 4 vCPUs (Intel Xeon).", "r²SCAN+rVV10 single point with independent-particle optics (8 atoms, 140 k-points, 1 k-point for the optics, 28 empty bands): 90 s on 4 vCPUs (Intel Xeon).", "Together these used 1.7 vCPU-hours."]}}